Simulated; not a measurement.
{"formula": "InCrO4F", "space_group": "C2/m", "property": "band gap under pressure", "method": {"name": "r²SCAN, from cells of slightly less and more volume with the shape and atoms relaxed, at 0 K", "program": "dft", "known_error": "In our tests of r²SCAN on nine mostly stiff crystals without moments, the gap's dE/d ln V was on average 1.0 eV from the measured one and its dE/dP 7 meV per GPa, though a soft crystal's error per GPa can be many times that."}, "notes": ["The remaining notes are on the crystal's structure and ground state.", "In a chromate or an alkali metal's vanadate, the gap in r²SCAN can be too wide, as four were by 15 to 23% in our tests."], "caution": "Some of these results are doubtful; see the notes after them.", "structure": {"cell": {"a": 8.607, "b": 6.9, "c": 8.431, "beta": 119.31}, "sites": [["In", "4i", 0.1744, 0, 0.2082], ["Cr", "4i", 0.3528, 0, 0.6885], ["O", "4i", 0.1998, 0, 0.4724], ["O", "4i", 0.4515, 0, 0.2982], ["O", "8j", 0.1703, 0.3081, 0.2114], ["F", "4i", 0.1065, 0, 0.9325]], "relaxed_in": "r²SCAN", "starting_structure": "a calculated one from the Alexandria database"}, "values": {"gap_slope_with_pressure_meV_per_GPa": 1.5, "gap_slope_with_log_volume_eV": -0.04, "least_direct_gap_slope_with_log_volume_eV": -0.53, "hydrostatic_bulk_modulus_GPa": 28.0}, "ground_state": {"method": "r²SCAN", "program": "dft", "energy_above_hull_meV_per_atom": 0, "band_gap_eV": 2.73, "magnetic_order": "none"}, "notes_on_the_results": {"notes": ["With 2% less and more volume (steps of 0.02 in ln V), and the shape and atoms relaxed, the pressure changes by +0.60 and −0.52 GPa, which is a bulk modulus of 28.0 GPa. Each 1% of volume changes a by 0.69%, b by 0.05% and c by 0.39%, and the angles too.", "The r²SCAN gap changes by +1 meV when squeezed and by 0 meV when stretched, so dE/d ln V is −0.04 eV and dE/dP is 1.5 meV per GPa.", "The least direct gap changes by +10 meV when squeezed and by −11 meV when stretched, so its dE/d ln V is −0.53 eV and its dE/dP is 19.0 meV per GPa.", "A small strain leads to a lower energy, so the structure may be unstable, and these results are for it with its symmetry kept.", "A slope of under 1 eV in the volume is within the method's error, so even its sign is unsure."]}, "run_times": {"this_property": ["r²SCAN relaxation in a fixed cell, 7 runs (14 atoms, 180 k-points): from 10 s (2 steps) to 24 s (6 steps) on 16 vCPUs (AMD EPYC), summing to 2.0 min.", "r²SCAN single point with band energies, 3 runs (14 atoms): from 15 s (50 k-points, bands at 59 k-points) to 16 s (48 k-points, bands at 59 k-points) on 4 vCPUs (AMD EPYC), summing to 46 s.", "Together these used 35 vCPU-minutes."]}}